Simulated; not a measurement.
{"property": "binding of a point defect to a dislocation", "host": "SiC", "host_structure": "4H", "dislocation": "basal 90° Shockley partial", "burgers_vector": "1/3⟨1-100⟩, 1.78 Å long", "line": "⟨11-20⟩", "glide_plane": "(0001)", "core": "Si core", "form": "glide set, with the double-period reconstruction", "defect": "C vacancy", "series": ["Substitutes for C, and its vacancy, at the basal 90° Shockley partial (Si core; double period) in 4H-SiC, by defect", "C vacancy at the dislocations of 4H-SiC, by dislocation"], "definition": "The defect's energy in the perfect crystal less that at its best place found at the core, each over the same cell without it, so that a positive value means attraction. The defect is defined by the atoms added and removed, and may take any shape. The main value has the Fermi level at the middle of each method's own gap, and on each side the charge that HSE06 makes stable there, among those found. The cores' own bands keep their filling.", "cell": "A periodic cell of 896 atoms, 12.3 Å long along the line, has two straight dislocations of opposite sign, joined by a ribbon of single Shockley stacking fault. Each lies 19 Å from the nearest other, and the cell was strained to cancel its mean stress, except along the line. The two cores are chemically unlike. One dislocation takes the defect.", "method": "Plane-wave PAW DFT in our DFT code, at 0 K, with no vibrations or spin–orbit coupling. Every run has a cutoff of 330 eV (the middle of its fade, and below the program's default for many elements) and Gaussian smearing of 0.01 eV. r²SCAN relaxed the structures, at its own lattice. The values in HSE06 and a dielectric-dependent r²SCAN hybrid (15.1% exact exchange, which is 1/ε∞ in r²SCAN) are single points on those. Each supercell's energy follows our DFT code's search for lower electronic states, magnetic ones included. The reference is a perfect supercell of 896 atoms with the same length along the line. Forces are under 0.02 eV/Å, at the k-point (¼, ¼, ¼). Charged cells have Kumagai and Oba's correction, with r²SCAN's static permittivity (a mean of 10.0), and the two cells are aligned by the potential at the atoms farthest from the cores. A charge counts only where our own test finds its carriers bound to the defect, and not spread through the cell or along a core. A carrier that only a hybrid's own relaxation would trap is missed.", "search": "At the core the learned potential PET-MAD made 64 relaxations, from unlike sites and from random leaps. At each charge of the main search another learned potential relaxed 44 starts. In 124 more in all, a neighbour had filled the vacancy. DFT relaxed 18 structures: the lowest of those and some sites picked for their strain or bonding, and at other charges its own lowest and some with a bond opened. The perfect crystal was searched likewise, with 11 in DFT.", "known_errors": "This kind of calculation missed its small check against measurements. In Si, r²SCAN binds neutral O 44% and neutral B 90% more strongly than measured, and neutral Au 53% more weakly, though measurements average over sites. A weaker check of sites, mostly against images of nitride alloys, passed with 9 of 10: in eight cases in GaN, AlN and diamond (four from one experiment) r²SCAN puts the solute on the observed side of the core, as its size alone would, and in GaN it picks the dislocation that gathers more Al, but not the one that gathers more Mg. Binding energies in other hosts, and the charge levels, are unchecked. In 15 repeats, a cell with 1.8 times the atoms changed r²SCAN's binding by 0.025 eV (3%) on average, and by up to 0.08 eV (20%) for a charged dopant in GaAs. In 5, a longer line changed it by 0.016 eV (1%) on average. In 29 random cases, two searches from different seeds, one twice as wide and neither with exchanges of atoms, gave main values within 0.05 eV in 25. For a vacancy and an interstitial in SiC they differed by 0.6 and 0.7 eV (19 and 66%). In 6 cases the energy at some charge differed by over 0.1 eV, so the other charges and the levels are less sure. On 67 bindings in 14 semiconductors, r²SCAN in VASP differed by 0.024 eV (2%) on average, and at most by 0.18 eV (43%), for Cu in InP. That leaves out five in which VASP ended in another spin state, and those in which it gave no value. In 58 tests of r²SCAN, PBEsol and RPBE on small cells, these settings gave forces within 0.5% of those at 600 eV with the default cores.", "charge": {"at_the_core": 0, "in_the_perfect_crystal": 2}, "binding_energy_eV": {"r²SCAN": 2.57, "HSE06": 2.28, "dielectric-dependent r²SCAN hybrid": 2.43}, "agreement": "All find attraction. They span 0.29 eV, or 12% of their mean size.", "by_charge": {"+2": {"r²SCAN at the core": "2 Si at 1.65–1.92 Å from the defect's middle, 0.0 μB", "r²SCAN in the perfect crystal": "4 Si at 2.00–2.07 Å from the defect's middle, 0.0 μB", "binding_eV": {"r²SCAN": 1.47, "HSE06": 1.39}}, "+1": {"r²SCAN at the core": "4 Si at 1.58–2.06 Å from the defect's middle, 1.0 μB", "r²SCAN in the perfect crystal": "4 Si at 1.91–1.94 Å from the defect's middle, 1.0 μB", "binding_eV": {"r²SCAN": 2.07, "HSE06": 1.99}}, "0": {"r²SCAN at the core": "4 Si at 1.57–1.98 Å from the defect's middle, 0.0 μB", "r²SCAN in the perfect crystal": "4 Si at 1.82–1.86 Å from the defect's middle, 0.0 μB", "binding_eV": {"r²SCAN": 2.63, "HSE06": 2.54}}, "−1": {"r²SCAN at the core": "4 Si at 1.47–1.93 Å from the defect's middle, 1.0 μB", "r²SCAN in the perfect crystal": "4 Si at 1.52–1.87 Å from the defect's middle, 1.0 μB", "binding_eV": {"r²SCAN": 2.97, "HSE06": 2.94}}, "−2": {"r²SCAN at the core": "4 Si at 1.47–1.84 Å from the defect's middle, 0.0 μB", "r²SCAN in the perfect crystal": "4 Si at 1.18–1.86 Å from the defect's middle, 0.0 μB", "binding_eV": {"r²SCAN": 2.99, "HSE06": 3.0}}}, "charge_levels": {"about": "Transitions between the charges that count, in eV above the perfect crystal's valence edge, so with no shallow, hydrogen-like ones. HSE06 has only the charges that r²SCAN makes stable in or near its gap, at the core or in the crystal. The core's are given only within the window in which the clean core stays neutral, as judged by the clean array's bands and by opening a bond to trap two carriers.", "r²SCAN": {"crystal's_gap": 2.61, "in_the_perfect_crystal": {"+2/+1": 1.23, "+1/0": 1.44, "0/−1": 2.24, "−1/−2": 2.36}, "window": [0.48, 2.4], "at_the_core": {"+2/+1": 0.64, "+1/0": 0.88, "0/−1": 1.9, "−1/−2": 2.34}, "binding_eV_with_the_Fermi_level_at_the_window's_ends": [1.47, 2.99]}, "HSE06": {"crystal's_gap": 3.14, "in_the_perfect_crystal": {"+2/+1": 1.67, "+1/0": 1.73, "0/−1": 2.73, "−1/−2": 2.74}, "window": [0.6, 2.91], "at_the_core": {"+2/+1": 1.07, "+1/0": 1.18, "0/−1": 2.33, "−1/−2": 2.69}, "binding_eV_with_the_Fermi_level_at_the_window's_ends": [1.39, 3.0]}}, "by_place": {"about": "r²SCAN's binding at each unlike place that it relaxed, with the charge 0 there and in the perfect crystal. The crystal has hexagonal and cubic sites, and the reference is the lower, so a place of the other sort includes their difference.", "columns": ["x from the core's middle (Å)", "y", "the clean site's volume (% over the crystal's)", "nearest atoms", "binding (eV)"], "rows": [[0.7, -0.1, 2.7, "4 Si at 1.57–1.98 Å from the defect's middle", 2.63], [-0.6, -0.1, 0.3, "4 Si at 1.53–1.97 Å from the defect's middle", 2.51], [3.3, -0.2, -2.8, "4 Si at 1.70–1.92 Å from the defect's middle", 2.27], [0.7, -0.1, 2.7, "4 Si at 1.74–1.90 Å from the defect's middle", 2.27], [-5.3, -10.3, 0.0, "4 Si at 1.82–1.88 Å from the defect's middle", 0.05, "between the dislocations"]]}, "structures_in_r²SCAN": {"about": "Of the main states. Atoms are given in Å from the middle of the defect, with z along the line, and at the core y normal to (0001). The crystal's nearest neighbours are 1.89 Å apart.", "clean_core": {"period_ang": 6.16, "in_6.16_ang_of_line": {"rings_of_3_4_5_or_7_atoms": {"5": 4, "7": 8}, "atoms_without_their_four_usual_neighbours": {"Si bonded to 3 C and 1 Si": 4}}, "shortest_and_longest_bonds_ang": {"Si–C": [1.83, 2.04], "Si–Si": [2.33, 2.33]}, "least_and_greatest_bond_angle_deg": [94, 134]}, "at_the_core": {"ang_from_the_core's_middle": 0.7, "side": "level with its middle", "clean_site's_Voronoi_volume_percent_over_the_crystal's": 2.7, "clean_site's_neighbours": {"Si": 4}, "electron's_potential_energy_at_the_clean_site_over_the_far_atoms'_eV": -0.14, "nearest_atoms": "4 Si at 1.57–1.98 Å from the defect's middle", "ang_off_its_site": 0.0, "host_atoms_that_moved_over_0.3_bonds": 0, "moment_added_to_the_cell_muB": 0.0, "atoms": ["Si -0.80 0.46 -1.27", "Si 1.70 0.75 -0.13", "Si -0.20 0.88 1.73", "Si -0.64 -1.84 -0.35", "C 1.22 -2.43 -0.22", "C 2.65 0.02 1.29", "C 2.42 0.06 -1.76", "C -0.58 2.46 -1.61", "Si -2.99 0.72 -0.27", "C -0.60 2.66 1.45", "C -1.60 -2.40 1.27", "Si 2.22 -1.84 1.32", "C 1.96 2.60 -0.15", "C -1.25 0.03 3.03", "Si 2.18 -1.83 -1.77", "C -1.27 -0.04 -3.12"]}, "in_the_perfect_crystal": {"nearest_atoms": "4 Si at 2.00–2.07 Å from the defect's middle", "ang_off_its_site": 0.0, "host_atoms_that_moved_over_0.3_bonds": 0, "moment_added_to_the_cell_muB": 0.0, "charge_correction_eV": 0.28, "atoms": ["Si -0.94 0.67 -1.63", "Si -0.94 0.67 1.63", "Si 1.88 0.67 0.00", "Si 0.00 -2.07 0.00", "C 2.65 -0.01 1.54", "C -2.66 -0.01 -1.52", "C -2.66 -0.01 1.52", "C 2.65 -0.01 -1.54", "C 0.01 -0.01 -3.07", "C 0.01 -0.01 3.07", "C 0.89 -2.50 -1.54", "C 0.89 -2.50 1.54", "C -1.78 -2.50 0.00", "C -0.89 2.52 -1.53", "C -0.89 2.52 1.53", "C 1.77 2.52 0.00", "Si 0.00 3.16 0.00"]}}, "run_times": ["r²SCAN relaxation of the host alone in the dipole's cell, with a search for lower electronic states, in our DFT code (896 atoms): 516 s on 32 vCPUs (AMD EPYC).", "a search of a defect's sites and shapes, with the learned potential PET-MAD, 2 runs (896 atoms): 217 to 255 s each on 16 vCPUs (Intel Xeon).", "r²SCAN relaxation of the defect in the dipole's cell, with a search for lower electronic states, in our DFT code, 18 runs (895 atoms): 747 to 2,295 s each on 32 vCPUs (AMD EPYC, Intel Xeon).", "relaxations with a learned potential, and not DFT, 20 runs (895 atoms): 6 to 15 s each on one shared H100.", "HSE06 single point of the defect in the dipole's cell, with a search for lower electronic states, in our DFT code, 5 runs (895 atoms): 58 to 67 s each on one H200.", "HSE06 single point of the host alone in the dipole's cell, with a search for lower electronic states, in our DFT code (896 atoms): 58 s on one H200.", "r²SCAN relaxation of carriers that the clean core traps, in the dipole's cell, with a search for lower electronic states, in our DFT code, 2 runs (896 atoms): 600 to 648 s each on 32 vCPUs (AMD EPYC).", "HSE06 single point of carriers that the clean core traps, in the dipole's cell, with a search for lower electronic states, in our DFT code (896 atoms): 62 s on one H200.", "dielectric-dependent r²SCAN hybrid single point of the defect in the dipole's cell, with a search for lower electronic states, in our DFT code (895 atoms): 98 s on one H200.", "dielectric-dependent r²SCAN hybrid single point of the host alone in the dipole's cell, with a search for lower electronic states, in our DFT code (896 atoms): 86 s on one H100.", "r²SCAN relaxation of the host alone in the perfect supercell, with a search for lower electronic states, in our DFT code (896 atoms): 455 s on 32 vCPUs (AMD EPYC).", "r²SCAN relaxation of the defect in the perfect supercell, with a search for lower electronic states, in our DFT code, 11 runs (895 atoms): 725 to 3,381 s each on 32 vCPUs (AMD EPYC, Intel Xeon).", "HSE06 single point of the defect in the perfect supercell, with a search for lower electronic states, in our DFT code, 5 runs (895 atoms): 57 to 67 s each on one H200.", "HSE06 single point of the host alone in the perfect supercell, with a search for lower electronic states, in our DFT code (896 atoms): 61 s on one H200.", "dielectric-dependent r²SCAN hybrid single point of the defect in the perfect supercell, with a search for lower electronic states, in our DFT code (895 atoms): 78 s on one H200.", "dielectric-dependent r²SCAN hybrid single point of the host alone in the perfect supercell, with a search for lower electronic states, in our DFT code (896 atoms): 88 s on one H100."]}